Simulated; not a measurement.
{"property": "core-level binding energies and their shifts (XPS)", "surface": "bare cubic TaN(100), distorted", "species": "WF6 (tungsten hexafluoride), adsorbed whole. Its W is bonded to 1 N and 1 Ta of the surface; 5 of its F are each bonded to 1 Ta of the surface. Within the slab 1 Ta–N bond opened.", "structure_from": "r²SCAN+rVV10 in our DFT code relaxed it, after a search with a learned potential. It's the lowest structure found in which the adsorbate stays whole, and its reactions, which may lead lower, weren't searched for. In that functional it lies at -4.54 eV from the clean slab and the free adsorbate.", "series": ["Core levels after adsorption of compounds of W on bare cubic TaN(100), distorted, changing the ligands", "Core levels after adsorption of the compounds MF6 on bare cubic TaN(100), distorted, changing the central atom M", "Core levels after adsorption of WF6 on the bare (100) faces of cubic nitrides and carbides, changing the compound"], "slab": "The slab was cut from the bulk crystal, with 3 atomic layers. The lowest is held at the bulk's places. The best arrangements from annealing with the learned potential PET-MAD-S were at most 0.01 eV lower in DFT. Here its cell has 48 Ta, 48 N, W and 6 F in all, on 1.54 nm², which makes 0.65 of the added species per nm². Real cubic TaN has vacancies. This perfect, thin slab distorts, which lifts one top N in four and lowers the energy by about 0.17 eV for each top Ta. That pattern is this cell's, not a measured one, and an adsorbate can change it. The clean face is metastable, as a rearranged form of a slab of 64 atoms lies about 0.9 eV lower in r²SCAN+rVV10.", "definition": "A binding energy is the energy that takes one electron out of that atom's core shell, with the other electrons relaxed and the nuclei held, as in the main line of an X-ray photoelectron spectrum (XPS). It counts from the Fermi level. For a shift from a gas, the clean face's work function is added. A shift is this line less the other, so that a positive one is a higher binding energy. Its initial-state part is the change in the depth of the shell's Kohn–Sham level without a hole, and its final-state part is the rest, which is negative where the hole is better screened. Satellites, multiplets and vibrations are left out.", "method": "Plane-wave PAW DFT in VASP 6.6.1, in r²SCAN, RPBE and PBEsol, all on that one structure, with a cutoff of 450 eV, real-space projectors, Gaussian smearing of 0.15 eV, a Γ-centred 3×3 mesh, and the Coulomb kernel cut off across the vacuum. The PAW files are Ta_pv, N_GW, W_sv_GW and F. Each energy is the difference of two self-consistent total energies, with and without the hole (ΔSCF). The hole is spherical and has no spin, and the rest of the core is frozen. The runs have no spin. The electron goes to the Fermi level. Our own classical correction, for a charge and its mirror image with the calculated dipole, takes out the repulsion of the hole's periodic images. Charges are Bader's, from critic2, and count the hole's own. They're only a rough guide to a shift, since a hole makes its atom's basin swell, and the border between two atoms of one element moves easily. So a species' gain of Bader electrons overstates what the hole draws from the slab, most of all where its atom is bonded to the surface. A bond here is a distance within about 0.4 Å of the sum of two covalent radii.", "scale": "The calculation gives only differences, so each functional is made to match one measured line of each element, which no shift depends on: W 4f7/2 at 31.4 eV from the Fermi level in tungsten (as given by the X-Ray Data Booklet); F 1s at 694.31 eV in HF gas (as given by Beach, 1985); Ta 4f7/2 at 21.6 eV from the Fermi level in tantalum (as given by the X-Ray Data Booklet); N 1s at 405.52 eV in NH3 gas (as given by Jana and Herbert, 2023).", "known_errors": "Our lab check was on faces of metals, clean and with atoms or small molecules. r²SCAN missed 19 measured shifts of the substrate's own top atoms by 0.07 eV on average, or 20% of their mean size (RPBE by 0.06 eV and PBEsol by 0.06 eV), and by 0.1 at most, and had the right sign in 15 of the 15 of 0.2 eV or more. It missed 34 binding energies by 0.20 eV on average, or 0.05% (RPBE by 0.26 eV and PBEsol by 0.27 eV), and by 0.7 at most. In a change of those from one species or surface to another it missed by 0.29 eV, or 23% of the changes' mean size. That met our own marks. It had no case like this one, with such a species on this sort of substrate, so these values' errors may be larger. A transition metal's own line in a compound is less sure: r²SCAN missed 6 measured shifts of Ti, Cr, Fe and Co between gases by 0.45 eV on average, or 18% (HSE06 by 0.30 eV). The scale of W and Ta is set in a metallic crystal, and carries over to other materials less well. On such scales r²SCAN's binding energies of gases were off from measurements by -0.1 to +0.1 eV for Sn, -1.2 to -0.3 eV for Ti, -1.1 to -0.3 eV for Cr, +0.3 to +0.4 eV for Fe and +0.2 to +0.9 eV for Co (at most 0.3%), and no other element was tested. A distance between such a line and another element's has that error too, and shifts between like compounds should be surer. On the molecules by which we chose the PAW files, r²SCAN's shifts differed on average from those of all-electron PySCF, whose whole core relaxes, by 0.07 eV for W (1%; 4 molecules; 0.03 eV in the final-state part alone), 0.03 eV for F (3%; 8 molecules; 0.01 eV in the final-state part alone), 0.19 eV for Ta (6%; 3 molecules; 0.07 eV in the final-state part alone) and 0.04 eV for N (1%; 8 molecules; 0.02 eV in the final-state part alone). In tests on Al, Cu or Ru, a line moved by 0.02 eV on average and 0.07 at most with the holes twice as far apart, at the same coverage (6 holes, in PBEsol); by 0.01 eV on average and 0.02 at most with a finer k-mesh (6 holes, in PBEsol); by 0.04 eV on average and 0.14 at most with a cutoff of 600 eV and exact projectors (6 holes, in r²SCAN). At the top of a tall species the holes' distance moved one by 0.11 eV. No thicker slab of a metal was tested. No shift of a surface species from a free molecule was checked against measurements, and such a one also has the error of the face's vacuum level. The lines are for this coverage, and include the field of the species in the other cells. In three PBEsol tests outside metals, a quarter of the coverage moved a line by 0.14 to 0.37 eV, or 14 to 27% of the species' change to the vacuum level. A line also depends on its structure: bonds 0.02 Å shorter moved one molecule's Hf 4f by 0.22 eV.", "doubts_on_the_structure": ["With the adsorbate, r²SCAN+rVV10 has a magnetic state about 0.04 eV lower, which wasn't taken."], "substrate": {"about": "Its own lines are of a hole in a supercell of 128 atoms of the bulk crystal, at the slab's calculated lattice. The scales' crystals have lattices of their own, so even a pure metal's line can differ a little from the one that sets its scale.", "doubt": "Ta's levels in the clean slab's middle lie 0.8 eV higher than the bulk's, from the Fermi level in r²SCAN. So the slab is probably too thin, or too distorted, and its lines and shifts may be off by as much.", "binding_energy_eV": {"Ta 4f7/2": {"r²SCAN": 24.02, "RPBE": 23.92, "PBEsol": 23.89}, "N 1s": {"r²SCAN": 398.42, "RPBE": 398.45, "PBEsol": 398.64}}, "clean_face's_work_function_eV": {"r²SCAN": 3.28, "RPBE": 3.18, "PBEsol": 3.49}, "work_function_with_the_species_in_r²SCAN_eV": 4.67}, "lines": [{"line": "W 4f7/2", "atom": "W1", "which_is": "W in WF6, bonded to 6 F, and to N and Ta of the surface", "atoms_like_it_with_itself": 1, "bond_lengths_ang": {"F": [1.91, 2.02, 2.06, 2.07, 2.1, 2.16], "surface N": [2.2], "surface Ta": [2.56]}, "height_over_the_clean_face's_outermost_heavy_atom_ang": 1.6, "binding_energy_eV": {"r²SCAN": 33.5, "RPBE": 33.38, "PBEsol": 33.36}, "shifts": [{"from": "free WF6's W bonded to 6 F", "eV": {"r²SCAN": -9.09, "RPBE": -8.62, "PBEsol": -8.34}, "initial-state_part_in_r²SCAN_eV": -5.09, "final-state_part_in_r²SCAN_eV": -4.0}], "in_r²SCAN": {"bader_charge_without_and_with_the_hole_e": [2.25, 1.95], "species'_gain_of_bader_electrons_with_the_hole": 1.13, "correction_for_the_hole's_images_already_included_eV": 0.0}}, {"line": "F 1s", "atom": "F2", "which_is": "F in WF6, bonded to W, and to Ta of the surface", "atoms_like_it_with_itself": 1, "bond_lengths_ang": {"W": [2.02], "surface Ta": [2.33]}, "height_over_the_clean_face's_outermost_heavy_atom_ang": 2.0, "binding_energy_eV": {"r²SCAN": 684.35, "RPBE": 684.32, "PBEsol": 684.39}, "shifts": [{"from": "free WF6's F bonded to W", "eV": {"r²SCAN": -5.77, "RPBE": -5.63, "PBEsol": -5.46}, "initial-state_part_in_r²SCAN_eV": -3.29, "final-state_part_in_r²SCAN_eV": -2.48}], "in_r²SCAN": {"bader_charge_without_and_with_the_hole_e": [-0.69, -0.02], "species'_gain_of_bader_electrons_with_the_hole": 0.57, "correction_for_the_hole's_images_already_included_eV": -0.02}}, {"line": "F 1s", "atom": "F3", "which_is": "F in WF6, bonded to W, and to Ta of the surface", "atoms_like_it_with_itself": 4, "bond_lengths_ang": {"W": [2.1], "surface Ta": [2.13]}, "height_over_the_clean_face's_outermost_heavy_atom_ang": 1.5, "binding_energy_eV": {"r²SCAN": 685.31, "RPBE": 685.23, "PBEsol": 685.32}, "shifts": [{"from": "free WF6's F bonded to W", "eV": {"r²SCAN": -4.8, "RPBE": -4.73, "PBEsol": -4.53}, "initial-state_part_in_r²SCAN_eV": -2.43, "final-state_part_in_r²SCAN_eV": -2.37}], "in_r²SCAN": {"bader_charge_without_and_with_the_hole_e": [-0.71, -0.03], "species'_gain_of_bader_electrons_with_the_hole": 0.53, "range_of_the_like_atoms'_initial-state_shifts_from_this_one_eV": [-0.36, 0.32], "correction_for_the_hole's_images_already_included_eV": -0.01}}, {"line": "F 1s", "atom": "F4", "which_is": "F in WF6, bonded to W", "atoms_like_it_with_itself": 1, "bond_lengths_ang": {"W": [1.91]}, "height_over_the_clean_face's_outermost_heavy_atom_ang": 3.5, "binding_energy_eV": {"r²SCAN": 683.45, "RPBE": 683.54, "PBEsol": 683.57}, "shifts": [{"from": "free WF6's F bonded to W", "eV": {"r²SCAN": -6.67, "RPBE": -6.41, "PBEsol": -6.28}, "initial-state_part_in_r²SCAN_eV": -4.4, "final-state_part_in_r²SCAN_eV": -2.27}], "in_r²SCAN": {"bader_charge_without_and_with_the_hole_e": [-0.65, 0.02], "species'_gain_of_bader_electrons_with_the_hole": 0.74, "correction_for_the_hole's_images_already_included_eV": -0.11}}, {"line": "Ta 4f7/2", "atom": "Ta5", "which_is": "surface Ta bonded to 5 N, and to 2 F and W of the species", "atoms_like_it_with_itself": 1, "bond_lengths_ang": {"N": [1.98, 2.09, 2.29, 2.35, 2.73], "species F": [2.08, 2.33], "species W": [2.56]}, "height_over_the_clean_face's_outermost_heavy_atom_ang": 0.0, "binding_energy_eV": {"r²SCAN": 24.16, "RPBE": 23.95, "PBEsol": 23.89}, "shifts": [{"from": "the substrate's own line", "eV": {"r²SCAN": 0.14, "RPBE": 0.03, "PBEsol": 0.0}, "initial-state_part_in_r²SCAN_eV": -0.3, "final-state_part_in_r²SCAN_eV": 0.44}], "in_r²SCAN": {"bader_charge_without_and_with_the_hole_e": [2.14, 1.73], "correction_for_the_hole's_images_already_included_eV": 0.0}}, {"line": "N 1s", "atom": "N6", "which_is": "surface N bonded to 5 Ta, and to W of the species", "atoms_like_it_with_itself": 1, "bond_lengths_ang": {"Ta": [2.24, 2.26, 2.32, 2.32, 2.35], "species W": [2.2]}, "height_over_the_clean_face's_outermost_heavy_atom_ang": -0.5, "binding_energy_eV": {"r²SCAN": 397.5, "RPBE": 397.59, "PBEsol": 397.8}, "shifts": [{"from": "the substrate's own line", "eV": {"r²SCAN": -0.93, "RPBE": -0.86, "PBEsol": -0.83}, "initial-state_part_in_r²SCAN_eV": -0.97, "final-state_part_in_r²SCAN_eV": 0.04}], "in_r²SCAN": {"bader_charge_without_and_with_the_hole_e": [-1.68, -1.41], "correction_for_the_hole's_images_already_included_eV": 0.0}}, {"line": "Ta 4f7/2", "atom": "Ta7", "which_is": "surface Ta bonded to 5 N, and to F of the species", "atoms_like_it_with_itself": 3, "bond_lengths_ang": {"N": [2.17, 2.19, 2.22, 2.24, 2.32], "species F": [2.13]}, "height_over_the_clean_face's_outermost_heavy_atom_ang": -0.6, "binding_energy_eV": {"r²SCAN": 24.13, "RPBE": 23.97, "PBEsol": 23.93}, "shifts": [{"from": "the substrate's own line", "eV": {"r²SCAN": 0.11, "RPBE": 0.05, "PBEsol": 0.04}, "initial-state_part_in_r²SCAN_eV": -0.03, "final-state_part_in_r²SCAN_eV": 0.14}], "in_r²SCAN": {"bader_charge_without_and_with_the_hole_e": [1.99, 1.49], "range_of_the_like_atoms'_initial-state_shifts_from_this_one_eV": [-0.08, 0.09], "correction_for_the_hole's_images_already_included_eV": 0.0}}], "agreement_of_the_functionals": {"shifts_whose_sign_they_agree_on": 5, "shifts_whose_sign_they_disagree_on": 0, "other_shifts_within_0.1_eV_of_zero_in_one_or_more": 2, "their_mean_span": "0.29 eV, or 7% of the shifts' mean size"}, "clean_face's_top_atoms'_binding_energies_in_r²SCAN_eV": ["N bonded to 5 Ta, 0.0 Å deep: 397.65", "Ta bonded to 5 N, 0.7 Å deep: 23.85", "N bonded to 5 Ta, 0.6 Å deep: 397.33"], "structure": {"about": "In Å, with z along the outward normal. The atoms with lines are numbered, and the rest of the species and the slab's nearest atoms follow.", "cell_ang": [[12.409, 0.0, 0.0], [0.0, 12.409, 0.0], [0.0, 0.0, 19.0]], "atoms": ["W1 0.00 0.00 0.00", "F2 1.93 -0.40 0.43", "F3 -1.73 -1.18 -0.15", "F4 -0.12 0.02 1.91", "Ta5 1.42 -1.40 -1.60", "N6 -0.44 -0.08 -2.15", "Ta7 -2.03 -1.76 -2.17", "F -1.54 1.35 -0.19", "F 0.46 -2.11 0.10", "F 0.98 1.83 0.05", "N 1.19 -1.61 -3.56", "N 2.87 0.03 -2.08", "Ta 1.22 1.46 -2.01", "Ta -2.04 1.59 -2.23", "N -3.50 -3.25 -1.58", "N -1.77 -1.69 -4.34", "N -3.48 -0.08 -2.09", "Ta -0.19 -0.23 -4.37", "N -0.43 -3.32 -2.21", "N 2.80 -3.18 -1.99", "Ta -4.87 -1.74 -2.29", "N -0.33 3.04 -2.20", "Ta -3.47 -3.11 -4.31", "Ta -2.07 -4.66 -2.29", "N -3.50 3.06 -1.50", "Ta -3.40 -0.23 -4.35", "Ta 4.33 -1.56 -2.34", "N -1.85 1.44 -4.41", "N 1.26 1.36 -4.28", "N 2.79 3.07 -2.10", "Ta -0.16 -3.03 -4.35", "Ta 2.62 -0.25 -4.38", "Ta 2.59 -3.02 -4.36", "Ta 1.30 -4.82 -2.28"]}, "run_times": ["the ground state of a slab in VASP, in PBEsol and then RPBE and then r²SCAN (103 atoms): 2,249 s on 16 vCPUs (Intel Xeon).", "a core hole of a slab in VASP, in PBEsol and then RPBE and then r²SCAN, 7 runs (103 atoms): 1,746 to 2,553 s each on 16 vCPUs (AMD EPYC, Intel Xeon)."]}